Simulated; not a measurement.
{"formula": "SrLaPdAg", "space_group": "Amm2", "property": "optical response and colour of a metal", "method": {"name": "r²SCAN", "program": "dft", "known_error": "In our tests on 21 metals, its reflectance near 633 nm missed the measured one by 4 percentage points in the median, but by 19 to 28 in copper, TiN and AuAl₂, and in an earlier test by 38 in VN."}, "notes": ["The spectrum is that of independent particles, without local fields or spin–orbit coupling. The free electrons' damping isn't calculated, but taken as 0.1 eV. The transitions between bands are smeared by 0.1 eV, and their lifetimes, which would smooth peaks and dips, are left out.", "A reflectance is a flat surface's at normal incidence, and the colour is that of its mirror reflection in daylight. They and ε are means over polarisations. The film is free-standing and has that mean ε, and the sunlight is AM1.5G. The sphere is far smaller than the wavelength, and a value for a range is a mean over photon energy.", "r²SCAN puts the filled d bands of Ag too high, so any transitions from them begin too low, in a true metal by some tenths of an eV. r²SCAN misplaces the f levels of La, so the transitions from or to them are unreliable.", "The lowest plasmon is taken as the first energy at which ε₁ rises through zero with an ε₂ under 2, or under 5 if that zero is sharp. The strongest peak of energy loss can lie far higher. Over 8 eV ε₁ often grazes zero, so the plasmon can be many eV wide, and another zero could have counted. Its energy hasn't been tested against measurement."], "structure": {"cell": {"a": 4.522, "b": 4.16, "c": 11.955}, "sites": [["Sr", "2a", 0, 0, 0], ["La", "2b", 0.5, 0, 0.2754], ["Pd", "2a", 0, 0, 0.7283], ["Ag", "2b", 0.5, 0, 0.5712]], "relaxed_in": "r²SCAN", "starting_structure": "a calculated one from the Alexandria database"}, "values": {"unscreened_plasma_energy_of_free_electrons_eV": 3.81, "least_unscreened_plasma_energy_over_polarisations_eV": 3.44, "polarisation_of_plasmon_and_onset": "along a", "lowest_plasmon_eV": 8.59, "interband_onset_eV": null, "reflectance_percent": {"450 nm": 46, "550 nm": 49, "633 nm": 51, "650 nm": 51}, "permittivity_at_633_nm": {"ε1": -2.6, "ε2": 13}, "interband_ε2": {"0.5 eV": 52, "0.75 eV": 34, "1 eV": 24, "1.25 eV": 17, "1.5 eV": 14, "2 eV": 12, "3 eV": 7.9, "5 eV": 3.9}, "plasmonic_quality_−ε1/ε2_at_633_nm": 0.2, "colour_CIELAB": {"L*": 76, "a*": -1, "b*": 3, "C*": 4}, "sunlight_absorbed_by_an_opaque_piece_percent": 44, "daylight_through_a_10_nm_film_percent": 36, "width_of_hyperbolic_range_eV": 0.0, "absorption_of_a_small_sphere_in_water_um2_per_um3": {"400 to 700 nm": 26, "700 to 1350 nm": 8.6}, "mean_interband_ε2_from_800_to_2500_nm": 26}, "ground_state": {"method": "r²SCAN", "program": "dft", "energy_above_hull_meV_per_atom": 75, "magnetic_order": "none"}, "notes_on_the_results": {"notes": ["The free electrons' plasma energy is 3.81 eV (4.1 along a, 3.8 along b and 3.4 along c). The plasmon is given for light polarised along a, where the crystal conducts best. That polarisation's ε₁ first rises through zero at 3.53 eV, but with an ε₂ of 6.2 that is too damped to count as a plasmon. The lowest zero that is sharp, or has little loss, is the plasmon at 8.59 eV.", "For light polarised along a, the ε₂ of the transitions between bands is already over 1 at 0.3 eV, the lowest energy that is looked at, so no onset is given. A clear window, in which it stays under 1 just above the plasmon, is looked for only where the plasmon lies under 5 eV.", "At 633 nm, depending on the polarisation, it reflects 54% along a, 49% along b and 49% along c, a contrast of 5 points.", "The absorption of a small sphere of it in water has no strong, clear peak between 0.5 and 5 eV, but rises to 97 μm² per μm³ by 5 eV. The sphere's plasmon needs ε₁ near −3.5 and a small ε₂.", "From 6.47 eV to 6.88 eV, ε₁ is negative for one polarisation and positive for another, and that is the widest of several such stretches. But to count as hyperbolic it has to be larger in size than ε₂ in both, and no such range is 0.05 eV wide. Within that stretch it comes nearest at 6.76 eV, where ε is 0.18 + 2.9i along a, −1.1 + 3.0i along b and −0.20 + 2.9i along c."]}, "run_times": {"this_property": ["r²SCAN single point with independent-particle optics (4 atoms, 540 k-points, 270-point k-mesh for the optics, 84 bands, k·p interpolation between the k-points): 51 s on 4 vCPUs (AMD EPYC)."]}}